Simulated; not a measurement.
{"material": "amorphous Hf₂Sc₂O₇ on GaP", "family": "amorphous insulators on silicon, germanium and other cubic channels", "design": {"channel": "GaP", "host": "Hf", "guest": "Sc", "share": 0.5, "nitrogen": 0}, "what": "one cell of amorphous Hf₂Sc₂O₇", "formula": "Hf18Sc18O63", "method": "Quenched from the melt with the learned potential PET-MAD, which also gave the vibrations, and relaxed with its cell in r²SCAN (our DFT code). The gap with vibrations is from one snapshot, so its difference from the gap at rest is noisy. A gap is at Γ. It passes over one filled level for every 20 anions, and up to as many empty ones that are spread over fewer than ten atoms. The optical permittivity is from r²SCAN in VASP.", "check_against_measurements": {"summary": "This method failed its check, against internal photoemission from one group on 12 channels and photoemission from seven groups on silicon. Between channels, a change in the insulator's conduction edge over the channel's valence edge was 0.68 eV off (root mean square), where 0.5 was allowed and predicting no change gives 0.70. A change of insulator was 0.69 eV off for electrons, against 0.64, and 0.87 for holes, against 0.92. Without silica, both were about twice as far off as predicting no change. Against internal photoemission, the conduction edges of insulators other than silica lay 0.5 eV too low on silicon, on average, and 0.5 eV too high on germanium. Barriers for holes were 0.7 eV too high on average, and Al₂O₃'s and HfO₂'s on silicon 0.9 to 2.3 eV too high. Nine of the alloy channels weren't compared, SiGe among them. The channel's gap, which the barrier for electrons subtracts, is unchecked, as are the density, the permittivity and the bonds.", "properties": {}}, "caveats": ["By our own rule, a cell is partly crystallised if its cations' strongest Bragg peak is over half a perfect crystal's. Glassy ones have 0.15 to 0.4 of it, and some lie between.", "The hybrid's gaps of these glasses can miss those of real films by about 2 eV either way. Silica's is 9.9 eV against a measured 8.9 (Afanas'ev and Stesmans, 2000)."], "quench_ps": 13.8, "partly_crystallised": false, "density_g_cm3": 6.591, "optical_permittivity_zz": 4.116, "gap_ev": {"r2scan": 4.543, "hse06": 5.732, "dielectric_dependent_pbe0": 6.428, "dielectric_dependent_pbe0_with_vibrations": 6.025}, "cations": {"Hf": {"anions_around": 6.389, "median_bond_angstrom": 2.104}, "Sc": {"anions_around": 5.667, "median_bond_angstrom": 2.084}}, "largest_force_left_ev_angstrom": 0.047, "structure_from_learned_potential": {"lattice_angstrom": [[10.849, 0.0, 0.0], [0.0, 10.849, 0.0], [0.0, 0.0, 10.849]], "sites_fractional": [["O", 0.8579, 0.7753, 0.0195], ["Hf", 0.1279, 0.039, 0.8901], ["Hf", 0.3501, 0.8573, 0.9855], ["O", 0.0599, 0.975, 0.352], ["O", 0.9484, 0.7567, 0.2456], ["O", 0.061, 0.2578, 0.4346], ["O", 0.8593, 0.8024, 0.5022], ["Hf", 0.8651, 0.9603, 0.959], ["O", 0.1716, 0.6989, 0.3996], ["O", 0.6212, 0.0527, 0.6433], ["Sc", 0.4148, 0.1691, 0.8546], ["O", 0.2512, 0.4336, 0.8094], ["O", 0.7288, 0.2678, 0.481], ["O", 0.2808, 0.3701, 0.5677], ["O", 0.8421, 0.5113, 0.2648], ["Hf", 0.2519, 0.6238, 0.2448], ["O", 0.8202, 0.0731, 0.3475], ["O", 0.9838, 0.9081, 0.8245], ["Sc", 0.2191, 0.9758, 0.2404], ["O", 0.1923, 0.4572, 0.333], ["O", 0.6881, 0.99, 0.9074], ["Hf", 0.7968, 0.6764, 0.1832], ["O", 0.5392, 0.4608, 0.9892], ["O", 0.2446, 0.3949, 0.0734], ["Sc", 0.0539, 0.7693, 0.0853], ["O", 0.5889, 0.2217, 0.841], ["O", 0.1277, 0.8599, 0.5754], ["O", 0.272, 0.0209, 0.0565], ["Sc", 0.888, 0.608, 0.8985], ["Sc", 0.9087, 0.2726, 0.5635], ["Hf", 0.9578, 0.101, 0.2242], ["Sc", 0.4952, 0.3848, 0.1742], ["O", 0.4121, 0.1733, 0.6726], ["O", 0.2104, 0.8697, 0.8624], ["O", 0.9469, 0.6638, 0.7132], ["O", 0.4599, 0.2193, 0.0407], ["O", 0.0276, 0.3061, 0.7014], ["Hf", 0.6505, 0.1447, 0.3297], ["O", 0.4395, 0.9942, 0.8826], ["O", 0.4237, 0.5615, 0.1971], ["O", 0.5159, 0.2015, 0.4578], ["Sc", 0.9165, 0.2917, 0.8451], ["Hf", 0.1719, 0.5147, 0.9591], ["O", 0.2245, 0.8053, 0.1575], ["Sc", 0.0905, 0.0462, 0.5454], ["Sc", 0.4854, 0.6349, 0.0211], ["Hf", 0.5596, 0.9032, 0.7701], ["O", 0.1517, 0.1551, 0.2188], ["Sc", 0.7682, 0.9676, 0.5357], ["Sc", 0.2033, 0.2724, 0.713], ["O", 0.6047, 0.9772, 0.4184], ["Hf", 0.3088, 0.7532, 0.5258], ["O", 0.9819, 0.4452, 0.9363], ["O", 0.5291, 0.4109, 0.7019], ["Sc", 0.011, 0.4203, 0.3326], ["Sc", 0.5209, 0.8836, 0.2668], ["O", 0.8156, 0.0833, 0.0961], ["O", 0.4947, 0.7611, 0.867], ["O", 0.3086, 0.6502, 0.9849], ["O", 0.104, 0.591, 0.1378], ["Sc", 0.0178, 0.8033, 0.4105], ["Hf", 0.6436, 0.1459, 0.0263], ["O", 0.7056, 0.8289, 0.6815], ["Sc", 0.3585, 0.5021, 0.6697], ["O", 0.91, 0.0785, 0.58], ["Hf", 0.2788, 0.2203, 0.0983], ["O", 0.4823, 0.808, 0.1026], ["Sc", 0.8137, 0.3851, 0.1185], ["Hf", 0.6015, 0.2392, 0.6354], ["O", 0.7678, 0.5552, 0.042], ["Hf", 0.7839, 0.6765, 0.6269], ["Hf", 0.4303, 0.0466, 0.5137], ["Hf", 0.0965, 0.7703, 0.7461], ["O", 0.6809, 0.5936, 0.5012], ["O", 0.4209, 0.6061, 0.5321], ["O", 0.4224, 0.8843, 0.615], ["O", 0.3675, 0.2768, 0.2599], ["Hf", 0.2473, 0.2886, 0.406], ["O", 0.6658, 0.2759, 0.1818], ["O", 0.1551, 0.0849, 0.7157], ["Sc", 0.7414, 0.4454, 0.4171], ["O", 0.9642, 0.1278, 0.9077], ["O", 0.9135, 0.4459, 0.4858], ["O", 0.0243, 0.9652, 0.0837], ["O", 0.7613, 0.3025, 0.9627], ["Hf", 0.6473, 0.4146, 0.8475], ["O", 0.9408, 0.2886, 0.2099], ["O", 0.5846, 0.0472, 0.1811], ["O", 0.649, 0.73, 0.2706], ["O", 0.5811, 0.4455, 0.3266], ["O", 0.3716, 0.9807, 0.3414], ["O", 0.2317, 0.2021, 0.9049], ["O", 0.3992, 0.7468, 0.3511], ["Sc", 0.5291, 0.6143, 0.3759], ["O", 0.0669, 0.6757, 0.9159], ["O", 0.7387, 0.5674, 0.7856], ["O", 0.256, 0.1191, 0.4893], ["O", 0.2404, 0.6644, 0.6784], ["O", 0.7726, 0.3096, 0.7143]]}, "structure_after_r2scan": {"lattice_angstrom": [[10.983, -0.28, 0.198], [-0.28, 10.804, 0.047], [0.198, 0.047, 10.691]], "sites_fractional": [["O", 0.8544, 0.7751, 0.0193], ["Hf", 0.1129, 0.0407, 0.8773], ["Hf", 0.3434, 0.8672, 0.0043], ["O", 0.0559, 0.9725, 0.3515], ["O", 0.9424, 0.7596, 0.2461], ["O", 0.0737, 0.2393, 0.4539], ["O", 0.8638, 0.8111, 0.5053], ["Hf", 0.8565, 0.9601, 0.9554], ["O", 0.1739, 0.6982, 0.3971], ["O", 0.6211, 0.0547, 0.6405], ["Sc", 0.4147, 0.1671, 0.8513], ["O", 0.2475, 0.444, 0.8194], ["O", 0.7395, 0.2649, 0.4727], ["O", 0.2884, 0.3738, 0.5721], ["O", 0.8485, 0.5122, 0.2516], ["Hf", 0.2632, 0.6248, 0.2356], ["O", 0.8241, 0.0656, 0.3483], ["O", 0.9823, 0.9057, 0.82], ["Sc", 0.2301, 0.9872, 0.2714], ["O", 0.2037, 0.4601, 0.3314], ["O", 0.6866, 0.9883, 0.9049], ["Hf", 0.7925, 0.675, 0.182], ["O", 0.5312, 0.4647, 0.979], ["O", 0.2026, 0.38, 0.0788], ["Sc", 0.0542, 0.7769, 0.0898], ["O", 0.5884, 0.2194, 0.831], ["O", 0.1311, 0.8644, 0.5737], ["O", 0.3038, 0.0259, 0.0962], ["Sc", 0.883, 0.6123, 0.8986], ["Sc", 0.9174, 0.2782, 0.5558], ["Hf", 0.9609, 0.098, 0.2187], ["Sc", 0.5107, 0.3829, 0.1707], ["O", 0.4119, 0.1681, 0.6676], ["O", 0.2065, 0.879, 0.8767], ["O", 0.9474, 0.6695, 0.7112], ["O", 0.4642, 0.2267, 0.0372], ["O", 0.0266, 0.3238, 0.7027], ["Hf", 0.6603, 0.1393, 0.3253], ["O", 0.4481, 0.9971, 0.8954], ["O", 0.4289, 0.5465, 0.191], ["O", 0.526, 0.198, 0.4488], ["Sc", 0.9032, 0.2914, 0.8374], ["Hf", 0.1543, 0.5116, 0.9704], ["O", 0.2166, 0.8155, 0.1684], ["Sc", 0.0854, 0.0554, 0.5358], ["Sc", 0.4745, 0.6338, 0.0168], ["Hf", 0.5498, 0.8994, 0.7673], ["O", 0.1507, 0.156, 0.2247], ["Sc", 0.7699, 0.9711, 0.5338], ["Sc", 0.1956, 0.2871, 0.7204], ["O", 0.602, 0.9727, 0.418], ["Hf", 0.3124, 0.7591, 0.5137], ["O", 0.9643, 0.4419, 0.9479], ["O", 0.5286, 0.4099, 0.6981], ["Sc", 0.0244, 0.4435, 0.2951], ["Sc", 0.5213, 0.8721, 0.2718], ["O", 0.812, 0.0787, 0.0962], ["O", 0.4746, 0.7554, 0.8645], ["O", 0.2922, 0.6449, 0.0201], ["O", 0.0897, 0.5852, 0.1555], ["Sc", 0.0225, 0.7972, 0.4122], ["Hf", 0.6359, 0.1394, 0.0223], ["O", 0.6965, 0.8281, 0.6814], ["Sc", 0.3652, 0.513, 0.6751], ["O", 0.9077, 0.0832, 0.5855], ["Hf", 0.2805, 0.2218, 0.1017], ["O", 0.4762, 0.8037, 0.1042], ["Sc", 0.8255, 0.3835, 0.1058], ["Hf", 0.6065, 0.24, 0.6285], ["O", 0.7594, 0.5511, 0.0417], ["Hf", 0.784, 0.6835, 0.629], ["Hf", 0.4321, 0.0451, 0.5177], ["Hf", 0.1027, 0.7709, 0.7444], ["O", 0.6956, 0.589, 0.5006], ["O", 0.437, 0.6266, 0.5464], ["O", 0.4199, 0.8871, 0.628], ["O", 0.3682, 0.2844, 0.2571], ["Hf", 0.2478, 0.2945, 0.4088], ["O", 0.6712, 0.2702, 0.1787], ["O", 0.1501, 0.0997, 0.7047], ["Sc", 0.7568, 0.4447, 0.4108], ["O", 0.9544, 0.1289, 0.8958], ["O", 0.9328, 0.4432, 0.4604], ["O", 0.0239, 0.9731, 0.0716], ["O", 0.7506, 0.301, 0.9569], ["Hf", 0.6426, 0.4149, 0.8434], ["O", 0.945, 0.2872, 0.2075], ["O", 0.5759, 0.0417, 0.1826], ["O", 0.6479, 0.7309, 0.273], ["O", 0.5968, 0.4463, 0.3233], ["O", 0.3643, 0.9267, 0.3808], ["O", 0.2346, 0.191, 0.9089], ["O", 0.401, 0.7163, 0.3415], ["Sc", 0.5372, 0.6039, 0.3825], ["O", 0.063, 0.6742, 0.9209], ["O", 0.7362, 0.5734, 0.7877], ["O", 0.2664, 0.1104, 0.4587], ["O", 0.2388, 0.6681, 0.6749], ["O", 0.7736, 0.3193, 0.704]]}, "run_times": ["r²SCAN and HSE06 on the channel's crystal in our DFT code (8 atoms): 15 s on 16 vCPUs (AMD EPYC).", "melt, quench and vibrations of the glass with PET-MAD, 6 runs (99 atoms): 1,914 to 2,050 s each on 4 vCPUs (AMD EPYC).", "r²SCAN relaxation of the glass in our DFT code, 6 runs (99 atoms): 105 to 473 s each on 16 vCPUs (AMD EPYC, Intel Xeon).", "levels of the glass in our DFT code, once with HSE06 and twice with dielectric-dependent PBE0, 6 runs (99 atoms): 345 to 867 s each on 16 vCPUs (AMD EPYC, Intel Xeon).", "melt and quench of the insulator on the channel with PET-MAD, 10 runs (221 atoms): 519 to 1,224 s each on 16 vCPUs (AMD EPYC, Intel Xeon).", "r²SCAN relaxation of the stack in our DFT code, 10 runs (221 atoms): 170 to 660 s each on 16 vCPUs (AMD EPYC, Intel Xeon)."]}